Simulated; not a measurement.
{"material": "amorphous P₅Se₅₁S₄₄", "nominal_atomic_percent": {"P": 5.0, "S": 44.0, "Se": 51.0}, "how_its_cells_were_made": "A learned potential (a NEP) cooled 6 melts of about 100 atoms (starting temperature 1200 K) at 0.7 K/ps, under 0.3 GPa, and another, PET-MAD, annealed them. VASP, in r²SCAN+rVV10 without spin, then relaxed each glass's atoms and volume at 0 K. The melts were cooled under a load, which was chosen to bring six trial glasses near their measured densities. So fast a quench leaves more disorder than a real glass has, and the composition may really crystallise or unmix.", "cell": "Number 3 of 6. One cell's values scatter about the glass's.", "atoms_in_the_cell": {"P": 4, "S": 44, "Se": 51}, "structure": {"method": "A learned potential's quench, last relaxed in r²SCAN+rVV10 by our DFT code.", "cubic_cell_side_angstrom": 14.228, "positions_angstrom": {"P": [[6.14, 11.7, 9.63], [7.37, 0.05, 8.94], [10.19, 8.75, 6.49], [0.4, 8.29, 0.48]], "S": [[9.01, 4.27, 9.0], [3.36, 13.01, 5.28], [10.32, 2.12, 5.23], [12.24, 12.58, 11.79], [10.66, 9.45, 8.5], [6.5, 12.76, 7.77], [2.21, 9.28, 0.9], [12.67, 0.78, 9.65], [5.67, 9.1, 1.97], [1.64, 10.28, 6.87], [8.11, 10.45, 13.9], [9.38, 10.99, 8.73], [9.76, 3.63, 12.82], [0.94, 6.59, 13.98], [13.3, 9.59, 13.59], [11.29, 3.91, 5.42], [11.94, 6.55, 13.02], [9.04, 0.79, 8.3], [6.28, 7.52, 11.95], [8.2, 6.9, 2.58], [6.84, 5.69, 11.4], [1.7, 11.19, 1.51], [1.06, 14.06, 13.89], [12.07, 8.17, 5.81], [2.06, 5.9, 10.2], [13.03, 10.03, 2.74], [7.33, 13.18, 10.71], [11.52, 13.35, 9.97], [2.75, 4.98, 2.26], [2.26, 2.09, 4.06], [8.51, 13.38, 4.73], [8.81, 7.39, 6.43], [5.68, 8.24, 5.29], [11.92, 2.39, 10.69], [9.93, 10.5, 5.33], [13.55, 8.08, 2.3], [3.41, 13.76, 9.28], [4.4, 4.38, 7.5], [13.31, 0.18, 4.53], [10.74, 0.33, 2.18], [10.76, 12.8, 13.14], [4.38, 0.94, 10.56], [12.7, 11.48, 6.35], [4.56, 14.18, 14.13]], "Se": [[12.77, 2.25, 13.95], [9.17, 13.08, 2.61], [1.96, 12.78, 10.57], [5.82, 1.77, 9.15], [14.2, 11.25, 7.96], [8.0, 2.46, 12.21], [12.55, 7.11, 11.07], [12.07, 13.57, 6.16], [2.72, 0.33, 1.03], [6.45, 4.8, 7.19], [8.24, 2.63, 5.94], [1.5, 2.61, 8.98], [8.61, 6.17, 9.98], [3.02, 11.26, 12.06], [12.24, 6.52, 7.34], [13.89, 9.19, 11.56], [6.49, 7.2, 1.16], [5.06, 12.71, 3.94], [4.44, 4.8, 3.41], [8.3, 9.98, 3.96], [0.31, 6.24, 7.12], [12.61, 13.48, 2.66], [2.92, 9.02, 11.29], [7.88, 0.86, 13.95], [9.79, 7.22, 13.3], [5.19, 12.13, 0.64], [6.09, 10.97, 13.02], [9.44, 8.68, 2.34], [11.0, 4.96, 3.46], [1.28, 7.53, 8.84], [11.22, 3.91, 9.19], [13.38, 2.59, 1.96], [8.43, 2.95, 2.28], [7.61, 4.08, 4.16], [4.93, 8.36, 10.27], [4.13, 7.91, 6.76], [3.24, 5.76, 6.23], [0.9, 3.43, 5.21], [9.68, 10.86, 12.5], [0.71, 10.93, 3.46], [4.3, 2.58, 4.54], [0.58, 1.75, 12.89], [9.2, 5.17, 0.11], [4.25, 8.74, 3.59], [6.51, 1.82, 1.34], [6.6, 0.2, 4.72], [13.12, 4.86, 2.43], [3.44, 11.55, 6.99], [0.15, 2.26, 7.11], [0.54, 4.34, 10.31], [7.49, 9.91, 9.41]]}}, "density": {"method": "The volume that VASP's r²SCAN+rVV10 gave after the learned potential's quench.", "known_error": "It was about 4% under the measured density in 32 chalcogenide glasses and films.", "g_per_cm3": 3.21}, "thermal_conductivity": {"method": "Calculated by the harmonic theory of Allen and Feldman, in r²SCAN+rVV10 without spin, by our plane-wave PAW DFT code. That relaxed the cell's atoms again at its volume, to 0.003 eV/Å, and found its force constants by perturbation theory, at 300 eV and Γ. They were interpolated to 4×4×4 wavevectors, with the long-ranged forces of the Born charges. A mode's diffusivity sums its couplings to the others by the heat flux, and we gave that sum's delta function a Gaussian's standard deviation of 0.45 meV, which is four spacings of the lower half of the modes. The modes have Bose–Einstein statistics, and the structure is frozen at every temperature. Anharmonicity, the long free paths of sound waves, any electrons' heat and a film's interfaces are left out.", "known_error": "It usually reads low, and it failed its check on changes. For about 35 chalcogenide glasses and films at room temperature, it gave a median of about 0.75 of the measured value, and 0.6 to 1.15 for eight in ten. Most bulk selenides read about 0.7, as did Ge₂Sb₂Te₅, the best-measured film, while one laboratory's films and two Te-rich glasses mostly read high. It followed the changes among bulk Ge–Ga–Se glasses, but among like tellurides it did worse than assuming none. Other temperatures are unchecked, and many such glasses soften or crystallise below 600 K.", "at_300_k_w_per_m_k": 0.128, "along_x_y_and_z_at_300_k_w_per_m_k": [0.158, 0.121, 0.106], "by_temperature_w_per_m_k": {"100 K": 0.119, "150 K": 0.124, "200 K": 0.126, "250 K": 0.128, "300 K": 0.128, "400 K": 0.129, "500 K": 0.129, "600 K": 0.13}}, "dielectric_response": {"method": "Perturbation theory in r²SCAN+rVV10 by our DFT code, on one shifted k-point, with the ions' part from the harmonic modes at Γ. One soft mode can dominate that part in a cell.", "known_error": "These weren't checked against measurements, and defect levels in a quenched cell's gap can inflate them. In 99 chalcogenide cells the electronic constant was a median 6% above that of a method in VASP, and the static one 9%. In this cell, the program warned that the k-points may be too few for this response.", "electronic_dielectric_constant": 6.48, "static_dielectric_constant": 7.65, "mean_born_charges_e": {"P": 2.04, "S": -0.3, "Se": 0.1}}, "run_times": ["r²SCAN+rVV10 relaxation, perturbation theory with a field and Allen–Feldman sums in our DFT code (99 atoms): 816 s on 16 vCPUs (AMD EPYC)."]}